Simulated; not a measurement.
{"formula": "La3Sn", "space_group": "I4/mmm", "property": "relaxed structure and formation energy", "method": {"name": "r²SCAN", "program": "dft", "known_error": "On alloys and other crystals with few anions or none in our tests, it missed measured formation enthalpies by 0.05 eV per atom and volumes by 1.5% on average. Its competing phases and elements may have used any of our builds. Put on one zero, their energies agreed within 0.13 meV per atom in nine of ten, but about one magnetic run in fifty ended in another state."}, "notes": ["A learned potential took the relaxation's first steps, and DFT finished it. No distortion of lower symmetry was looked for, except any that an order of spins or orbitals brings, so the crystal may be unstable against one.", "The values with spin–orbit coupling rest on a further run, with no atom moved and the spins started along c. All the others leave it out.", "The hull is built from a list of measured and predicted phases of these elements, in the same method. Most of those were relaxed by a learned potential and then loosely by DFT, which in a few left the potential's cell as it was.", "The states at the Fermi level are averaged over about 0.1 eV.", "A label such as La1 counts that element's sites, in the structure's order.", "The formation energy is relative to double hcp La and grey Sn.", "r²SCAN puts grey tin, the reference for Sn, about 0.1 eV per atom too far below white tin, the metal (against the real difference in Mehl et al., arXiv:2010.07168). So a metal's formation energy can be about 0.1 eV too high for each Sn atom, as our fit to measured intermetallics also finds, with a wide scatter. That changes its energy above the hull only where elemental Sn is a competing phase."], "caution": "Some of these results are doubtful; see the notes after them.", "structure": {"cell": {"a": 4.96, "c": 10.464}, "sites": [["La", "2a", 0, 0, 0], ["La", "4d", 0, 0.5, 0.25], ["Sn", "2b", 0, 0, 0.5]], "relaxed_in": "r²SCAN", "before_relaxation": {"source": "a calculated one from the Alexandria database", "space_group": "I4/mmm", "cell": {"a": 4.961, "c": 10.388}, "sites": [["La", "2a", 0, 0, 0], ["La", "4d", 0, 0.5, 0.25], ["Sn", "2b", 0, 0, 0.5]]}}, "values": {"formation_energy_eV_per_atom": -0.517, "energy_above_hull_meV_per_atom": 39, "cohesive_energy_eV_per_atom": 4.28, "band_gap_eV": 0.0, "states_at_fermi_level_per_eV_per_atom": 1.06, "unenhanced_sommerfeld_coefficient_mJ_per_K2_per_mol_of_atoms": 2.49, "density_g_per_cm3": 6.91, "volume_Å3_per_atom": 32.18, "magnetic_order": "antiferromagnetic", "kind_of_order_is_decided_in_this_method": true, "net_moment_μB_per_formula_unit": 0.0, "formation_energy_with_spin_orbit_eV_per_atom": -0.516, "band_gap_with_spin_orbit_eV": 0.0, "states_at_fermi_level_with_spin_orbit_per_eV_per_atom": 1.06, "dimensions_of_bonding": 3, "is_polar": false, "nearest_neighbours_Å": {"La–La": 3.51, "La–Sn": 3.51}, "neighbours": {"La1": "4 Sn at 3.51 Å and 8 La at 3.60 Å", "La2": "8 La (4 at 3.51 and 4 at 3.60 Å) and 4 Sn at 3.60 Å [cuboctahedron]", "Sn": "12 La (4 at 3.51 and 8 at 3.60 Å) [cuboctahedron]"}, "lowest_mixture_of_other_formulas": [{"formula": "La5Sn3", "space_group": "P6_3/mcm", "share_of_atoms": 0.667, "formation_energy_eV_per_atom": -0.832, "structure_is_from": "the Materials Project"}, {"formula": "La", "share_of_atoms": 0.333}], "energy_above_that_mixture_meV_per_atom": 37}, "measured": ["Measured on La3Sn (Pm-3m): volume 33.65 Å³/atom (diffraction)."], "notes_on_the_results": {"notes": ["The crystal lies 39 meV per atom above another structure of this formula, one from the Materials Project in space group Pm-3m. That structure has a formation energy of −0.556 eV per atom and 32.3 Å³ per atom, and is listed with 4 atoms in its primitive cell. On its own mesh of k-points, that structure's gap is zero in r²SCAN. The Materials Project or the COD lists a sample in that space group.", "The relaxed crystal is itself among the listed phases, one built by analogy.", "DFT often gives a metal weak moments that the real one lacks, so this one's may not be real."]}, "run_times": {"relaxation_and_ground_state": ["The learned potential PET-MAD, first guess at the structure, which DFT may not use (4 atoms): 18 s on 4 vCPUs (AMD EPYC).", "r²SCAN single point, 11 runs: from 4 s (4 atoms, 245 k-points, light settings) to 39 s (8 atoms, 128 k-points, spin-polarised, light settings) on 4 vCPUs, summing to 3.4 min.", "r²SCAN single point (8 atoms, 800 k-points, spin-polarised): 37 s on 16 vCPUs (Intel Xeon).", "r²SCAN relaxation, 2 runs (4 atoms, 288 k-points, spin-polarised, 4 steps): 34 to 44 s each on 4 vCPUs (Intel Xeon).", "r²SCAN relaxation, 2 runs (4 atoms, 1,600 k-points, spin-polarised, 4 steps): 30 to 33 s each on 16 vCPUs (Intel Xeon).", "r²SCAN single point with band energies (8 atoms, 800 k-points, bands at 101 k-points, spin-polarised): 23 s on 16 vCPUs (AMD EPYC).", "r²SCAN single point with density of states (8 atoms, 64 k-points, 512-point k-mesh for the density of states, spin-polarised): 29 s on 16 vCPUs (Intel Xeon).", "r²SCAN+SOC single point with density of states (8 atoms, 64 k-points, 512-point k-mesh for the density of states): 28 s on 16 vCPUs (AMD EPYC).", "Together these used 68 vCPU-minutes."]}}